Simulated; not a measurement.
{"formula": "Mg5Ga3", "space_group": "Fmmm", "property": "electric field gradients and quadrupole couplings", "method": {"name": "r²SCAN", "program": "dft", "known_error": "In our tests on 74 crystals, 83 quadrupole couplings of various elements lay typically 10% from the measured ones, and within 25% four times in five, though small ones can be far off."}, "notes": ["The gradients are for atoms at rest. Vzz is the tensor's principal value of largest size. A coupling is the size of eQVzz/h, for the isotope's tabulated quadrupole moment Q (Stone, IAEA, INDC(NDS)-0833, 2021). A site's number counts its element's sites in the structure's order."], "caution": "Some of these results are doubtful; see the notes after them.", "values": {"sites": {"Mg1": {"Vzz_1e21_V_per_m2": -0.23, "asymmetry": 0.06, "isotope": "25Mg", "quadrupole_coupling_size_MHz": 1.1, "highest_NQR_line_MHz": 0.329}, "Mg2": {"Vzz_1e21_V_per_m2": -0.36, "asymmetry": 0.77, "isotope": "25Mg", "quadrupole_coupling_size_MHz": 1.75, "highest_NQR_line_MHz": 0.48}, "Ga1": {"Vzz_1e21_V_per_m2": 4.47, "asymmetry": 0.77, "Vzz_axis": "along c (towards a neighbouring Ga)", "isotope": "69Ga", "quadrupole_coupling_size_MHz": 18.5, "highest_NQR_line_MHz": 10.1}, "Ga2": {"Vzz_1e21_V_per_m2": 3.25, "asymmetry": 0.84, "Vzz_axis": "along a (towards a neighbouring Ga)", "isotope": "69Ga", "quadrupole_coupling_size_MHz": 13.4, "highest_NQR_line_MHz": 7.47}}}, "structure": {"cell": {"a": 6.098, "b": 8.25, "c": 12.305}, "sites": [["Mg", "4a", 0, 0, 0], ["Mg", "16j", 0.25, 0.25, 0.129], ["Ga", "4b", 0, 0, 0.5], ["Ga", "8i", 0, 0, 0.2435]], "relaxed_in": "r²SCAN", "starting_structure": "a calculated one from the Alexandria database"}, "ground_state": {"method": "r²SCAN", "program": "dft", "energy_above_hull_meV_per_atom": 67, "magnetic_order": "none"}, "notes_on_the_results": {"notes": ["By Löwdin's projections, Ga1's p orbital along the axis of Vzz holds 0.79 electrons, and the two across it 1.18 each on average; Ga2's p orbital along the axis of Vzz holds 0.84 electrons, and the two across it 1.11 each on average. These counts move charge from anions to cations, so they compare only between sites with like neighbours, and to about 0.03 electron. In our tests such counts followed large changes of a gradient, but not always those of about 10%.", "At Mg1 and Mg2, a coarser mesh of k-points may change the gradient by up to a quarter, or by 0.04 × 10²¹ V/m² where it is small.", "Where the asymmetry is near 1, Vzz's sign and axis say little.", "The remaining notes are on the crystal's structure and ground state.", "Another structure of this formula, one built by analogy with a form of Ca₅Ga₃, in space group I4/mcm, lies 37 meV per atom below the crystal."]}, "run_times": {"this_property": ["r²SCAN single point with electric field gradients, 2 runs (8 atoms): 15 s (1,440 k-points) and 19 s (2,700 k-points) on 16 vCPUs (Intel Xeon).", "r²SCAN single point (8 atoms, 576 k-points): 44 s on 4 vCPUs (Intel Xeon).", "Together these used 12 vCPU-minutes."]}}